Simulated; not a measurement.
{"material": "amorphous SiO₂/largely crystalline HfO₂ with an oxide layer of 50% B and 50% Sr", "family": "dipole layers between amorphous silica and largely crystalline hafnia", "design": {"dopant": "B", "codopant": "Sr", "share": 50}, "added_cations_1e14_per_cm2": {"B": 3.63, "Sr": 3.63}, "method": "Learned potentials made this structure. NEP89 quenched the two films, and PET-MAD relaxed them, and then, with every mass set to 25 u, melted the middle of the stack at 5000 K, held it at 3200 K for 4.5 ps, cooled it to 1400 K in 9 ps and then to 100 K, and relaxed it. r²SCAN at 500 eV (PAW, Γ point, dipole correction) then relaxed it for up to 12 steps, towards 0.12 eV/Å. Atoms tagged 0 stayed where the potentials put them, and those tagged 2 moved as one body. The undoped stacks' and crystalline oxides' values were calculated beforehand in the DFT code, with the same PAW files. A threshold shift is the vacuum step of a blank, which is the same stack with a layer of HfO₂, less this stack's.", "check_against_measurements": "This method missed its check: for six elements, differences between mean shifts were 0.32 V off, where 0.25 was allowed and predicting no change gives 0.44. That supports a large change's direction, and not its size. The other quantities are unchecked. No measured shift was compared for B. Measured with Sr alone, in other stacks: the most negative of five caps of unknown dose (Kirsch et al., Applied Physics Letters, 2008), whose shifts were 0.25 to 0.6 V in size (Sivasubramani et al., VLSI Symposium 2007).", "limits": "There is no silicon channel, gate metal or fixed charge, and the layer was put at the interface by hand. The potentials have no explicit long-range electrostatics. PET-MAD's energies favour large dipoles more than r²SCAN's do, so it probably exaggerates differences between layers. The slab's free faces can set its gap. The melt's height is fixed by an assumed volume for each oxide, which the added thickness mostly repeats.", "note": "This is one small glass. Its step scatters from glass to glass by 0.6 to 1.2 V, depending on the layer, so only the mean of many is a prediction. A state's shares are as the DFT code divides it among the atoms, and another division would give other shares.", "zero_of_the_shifts": "The blank only adds HfO₂ to HfO₂, which should shift nothing, yet its vacuum step lies 0.26 ± 0.05 V from that of the stack with no layer, for an unknown cause. So the zero of these shifts is unsure by about that much, and those from the blank were mostly more negative than the measured ones.", "threshold_shift_of_all_cells_V": {"mean": -0.779, "standard_error": 0.09, "cells": 127, "mean_from_the_stack_with_no_layer": -0.516}, "r2SCAN": {"vacuum_step_hafnia_less_silica_eV": -0.729, "slab_gap_eV": 4.452, "highest_filled_state_shares": {"O": 0.94, "Si": 0.0, "Hf": 0.01, "Sr": 0.02, "B": 0.03}, "lowest_empty_state_shares": {"O": 0.4, "Si": 0.0, "Hf": 0.6, "Sr": 0.0, "B": 0.0}, "threshold_shift_V": -1.101, "largest_force_left_eV_per_angstrom": 0.108, "dopants": {"B": {"effective_coordination_number": 2.9, "oxygen_bond_angstrom": 1.37, "share_of_its_oxygens_on_Si": 0.18, "share_of_its_oxygens_on_Hf": 0.55}, "Sr": {"effective_coordination_number": 6.1, "oxygen_bond_angstrom": 2.562, "share_of_its_oxygens_on_Si": 0.45, "share_of_its_oxygens_on_Hf": 0.45}}, "Si_O_Si_bridges": 45, "oxygens_on_one_Si": 6, "O_O_bonds": 0}, "structure_from_the_learned_potentials": {"cell_angstrom": [10.5, 10.5, 29.0], "elements": "O O Si O O Si O O O O Si Si O Si O O Si Si Si O Si O O O Si Si O O O O Si Si O O O O Si O O O O O Si O Si Si O Si O O O O Si O O O O O O O O Si O Si Si Si O O Si O O O O O Hf O O O O O O Hf Hf Hf Hf O Hf Hf O O O O O O O Hf O Hf O O O O O O Hf O Hf Hf O O Hf O Hf O O O O O Hf Hf Hf O O Hf O O O Hf O O O Hf Hf O O Hf O O O O Hf Hf O O O O O Sr O O B Sr Sr Sr O B O O O O B B", "tags": "100111001101111001110010100101000110100000010100001100010110011111110101211221212111122111112222212112211222112221221111111122221112212212112222111111111111111111", "positions_angstrom": [[1.876, 5.954, 11.973], [4.109, 6.675, 7.584], [1.584, 4.051, 8.107], [9.297, 8.738, 12.129], [7.533, 5.067, 11.086], [1.328, 4.64, 11.239], [2.352, 7.379, 5.83], [8.678, 5.124, 7.724], [3.71, 2.034, 10.42], [8.748, 3.236, 9.764], [1.629, 8.667, 6.551], [8.737, 3.948, 11.195], [1.407, 8.049, 13.528], [1.298, 9.172, 9.597], [6.206, 0.627, 17.9], [1.655, 8.47, 8.177], [7.398, 9.168, 8.64], [4.864, 7.575, 12.437], [9.232, 9.785, 10.933], [3.008, 1.067, 15.25], [3.836, 0.393, 6.409], [2.869, 3.189, 7.639], [5.961, 8.784, 12.518], [0.127, 3.354, 7.943], [4.377, 1.58, 14.481], [7.943, 5.652, 6.36], [7.91, 9.407, 5.54], [1.236, 8.051, 10.736], [6.96, 10.434, 7.72], [2.41, 10.303, 9.893], [5.672, 6.67, 8.003], [6.789, 10.482, 6.099], [5.194, 10.15, 5.858], [10.333, 9.842, 9.718], [4.204, 2.631, 13.215], [5.534, 3.272, 6.765], [1.927, 7.572, 12.11], [0.074, 8.82, 6.063], [6.182, 8.06, 8.699], [6.534, 6.389, 6.672], [7.602, 4.289, 5.487], [2.514, 9.981, 6.157], [3.943, 3.288, 6.409], [4.907, 10.378, 10.7], [9.007, 8.393, 6.266], [5.593, 10.356, 12.206], [3.984, 0.674, 8.014], [2.973, 6.073, 6.578], [8.116, 2.613, 7.39], [3.692, 1.853, 5.655], [2.224, 3.484, 11.936], [1.669, 4.486, 9.672], [9.042, 3.619, 8.238], [3.614, 4.779, 5.755], [7.008, 1.477, 5.454], [5.602, 6.586, 11.394], [8.846, 6.849, 5.713], [4.906, 4.12, 11.173], [8.643, 1.202, 14.222], [8.65, 8.45, 7.864], [5.913, 5.393, 8.971], [3.802, 0.587, 9.688], [9.386, 0.756, 11.661], [8.296, 1.394, 12.697], [3.772, 3.044, 11.698], [5.944, 5.221, 10.613], [10.198, 4.593, 11.464], [8.26, 3.014, 12.405], [7.038, 2.917, 6.224], [7.814, 9.612, 10.116], [1.665, 5.462, 7.329], [6.858, 0.837, 12.18], [0.444, 5.981, 23.539], [8.849, 7.171, 17.573], [2.626, 4.215, 19.413], [8.085, 7.722, 21.53], [5.364, 0.727, 21.726], [6.669, 5.935, 19.536], [8.129, 2.47, 23.485], [1.463, 2.498, 19.89], [0.439, 2.481, 23.544], [5.193, 9.401, 18.305], [2.441, 7.739, 19.437], [0.022, 5.846, 18.138], [5.156, 5.966, 18.052], [0.437, 9.484, 23.546], [6.837, 4.222, 23.112], [7.799, 7.672, 19.362], [9.24, 9.361, 19.649], [4.744, 6.094, 16.041], [6.308, 7.778, 17.857], [9.221, 5.987, 19.826], [8.085, 4.22, 21.527], [8.129, 9.467, 23.491], [5.364, 4.227, 21.722], [1.587, 7.732, 23.116], [0.114, 0.729, 21.728], [2.592, 0.788, 19.424], [2.834, 7.738, 21.53], [4.035, 2.32, 19.639], [1.482, 9.576, 19.634], [8.084, 0.719, 21.532], [5.364, 7.73, 21.724], [1.166, 0.998, 17.921], [5.283, 2.562, 17.857], [0.112, 7.732, 21.73], [4.249, 2.477, 22.011], [6.835, 7.722, 23.115], [9.36, 5.106, 14.314], [5.327, 2.22, 15.648], [1.585, 0.732, 23.12], [8.134, 5.966, 23.485], [9.5, 2.476, 22.014], [3.954, 4.194, 17.899], [5.688, 2.475, 23.539], [2.88, 9.483, 23.49], [6.48, 5.581, 14.423], [9.164, 4.123, 17.859], [7.79, 4.235, 19.35], [0.101, 9.743, 18.072], [10.475, 2.548, 18.462], [1.81, 9.74, 16.212], [3.605, 0.322, 17.489], [7.742, 0.712, 19.374], [2.835, 4.23, 21.526], [2.885, 5.982, 23.48], [2.882, 2.485, 23.488], [9.502, 5.976, 22.013], [1.467, 5.937, 19.633], [3.989, 9.569, 19.891], [3.979, 5.978, 19.822], [9.498, 9.479, 22.017], [6.834, 0.722, 23.117], [6.702, 9.427, 19.716], [5.691, 5.975, 23.536], [4.252, 5.978, 22.008], [6.693, 2.508, 19.44], [0.114, 4.226, 21.728], [0.908, 7.755, 18.003], [9.168, 2.538, 19.971], [1.59, 4.229, 23.114], [4.248, 9.479, 22.015], [5.687, 9.475, 23.543], [2.835, 0.736, 21.533], [6.463, 4.217, 17.609], [0.352, 5.919, 16.063], [9.409, 9.204, 16.474], [7.666, 3.57, 15.206], [9.179, 0.924, 17.991], [1.189, 4.122, 17.948], [5.341, 6.136, 14.817], [8.076, 6.82, 12.955], [2.455, 7.334, 15.676], [10.371, 9.829, 14.219], [4.787, 0.254, 13.577], [2.756, 0.204, 16.322], [4.574, 6.94, 13.899], [3.756, 7.776, 17.913], [3.469, 8.086, 11.884], [9.116, 7.284, 15.187], [9.823, 5.989, 15.17], [9.081, 7.903, 16.423]]}, "structure_after_r2SCAN": {"cell_angstrom": [10.5, 10.5, 29.0], "elements": "O O Si O O Si O O O O Si Si O Si O O Si Si Si O Si O O O Si Si O O O O Si Si O O O O Si O O O O O Si O Si Si O Si O O O O Si O O O O O O O O Si O Si Si Si O O Si O O O O O Hf O O O O O O Hf Hf Hf Hf O Hf Hf O O O O O O O Hf O Hf O O O O O O Hf O Hf Hf O O Hf O Hf O O O O O Hf Hf Hf O O Hf O O O Hf O O O Hf Hf O O Hf O O O O Hf Hf O O O O O Sr O O B Sr Sr Sr O B O O O O B B", "tags": "100111001101111001110010100101000110100000010100001100010110011111110101211221212111122111112222212112211222112221221111111122221112212212112222111111111111111111", "positions_angstrom": [[1.915, 5.978, 11.9], [4.109, 6.675, 7.584], [1.584, 4.051, 8.107], [9.399, 8.883, 12.054], [7.553, 5.079, 11.029], [1.343, 4.657, 11.202], [2.352, 7.379, 5.83], [8.678, 5.124, 7.724], [3.666, 2.078, 10.33], [8.733, 3.226, 9.752], [1.629, 8.667, 6.551], [8.75, 3.971, 11.167], [1.53, 8.129, 13.37], [1.297, 9.211, 9.561], [6.312, 0.534, 17.528], [1.655, 8.47, 8.177], [7.398, 9.168, 8.64], [4.892, 7.626, 12.257], [9.273, 9.897, 10.844], [2.948, 1.096, 15.016], [3.836, 0.393, 6.409], [2.869, 3.189, 7.639], [6.004, 8.814, 12.373], [0.127, 3.354, 7.943], [4.36, 1.554, 14.307], [7.943, 5.652, 6.36], [7.91, 9.407, 5.54], [1.18, 8.047, 10.646], [6.96, 10.434, 7.72], [2.433, 10.299, 9.914], [5.672, 6.67, 8.003], [6.789, 10.482, 6.099], [5.194, 10.15, 5.858], [10.36, 9.939, 9.623], [4.241, 2.609, 13.069], [5.534, 3.272, 6.765], [1.982, 7.597, 11.961], [0.074, 8.82, 6.063], [6.182, 8.06, 8.699], [6.534, 6.389, 6.672], [7.602, 4.289, 5.487], [2.514, 9.981, 6.157], [3.943, 3.288, 6.409], [4.971, 10.459, 10.611], [9.007, 8.393, 6.266], [5.635, 10.386, 12.112], [3.984, 0.674, 8.014], [2.973, 6.073, 6.578], [8.116, 2.613, 7.39], [3.692, 1.853, 5.655], [2.218, 3.5, 11.914], [1.727, 4.498, 9.651], [9.042, 3.619, 8.238], [3.614, 4.779, 5.755], [7.008, 1.477, 5.454], [5.678, 6.634, 11.275], [8.846, 6.849, 5.713], [4.887, 4.162, 11.122], [8.785, 1.248, 14.132], [8.65, 8.45, 7.864], [5.913, 5.393, 8.971], [3.8, 0.611, 9.659], [9.401, 0.889, 11.515], [8.344, 1.436, 12.634], [3.757, 3.073, 11.605], [5.966, 5.22, 10.587], [10.219, 4.611, 11.356], [8.231, 3.051, 12.365], [7.038, 2.917, 6.224], [7.831, 9.64, 10.097], [1.665, 5.462, 7.329], [6.901, 0.852, 12.179], [0.546, 5.878, 23.124], [8.942, 7.069, 17.168], [2.7, 4.122, 19.017], [8.187, 7.62, 21.115], [5.466, 0.624, 21.31], [6.771, 5.851, 19.167], [8.231, 2.368, 23.07], [1.549, 2.405, 19.475], [0.541, 2.379, 23.129], [5.303, 9.302, 17.908], [2.54, 7.645, 19.04], [0.12, 5.749, 17.73], [5.255, 5.868, 17.699], [0.539, 9.381, 23.13], [6.939, 4.119, 22.697], [7.896, 7.574, 18.959], [9.338, 9.259, 19.253], [4.772, 5.912, 15.718], [6.409, 7.672, 17.446], [9.325, 5.874, 19.406], [8.187, 4.117, 21.112], [8.231, 9.365, 23.076], [5.466, 4.124, 21.307], [1.688, 7.63, 22.701], [0.216, 0.626, 21.313], [2.69, 0.695, 19.038], [2.936, 7.636, 21.114], [4.134, 2.211, 19.278], [1.579, 9.489, 19.239], [8.186, 0.616, 21.117], [5.466, 7.627, 21.309], [1.282, 0.92, 17.51], [5.384, 2.471, 17.545], [0.214, 7.629, 21.314], [4.351, 2.375, 21.596], [6.937, 7.62, 22.7], [9.405, 5.096, 13.916], [5.358, 2.154, 15.426], [1.686, 0.629, 22.704], [8.236, 5.864, 23.07], [9.602, 2.374, 21.598], [4.054, 4.085, 17.552], [5.79, 2.372, 23.124], [2.982, 9.381, 23.074], [6.543, 5.65, 14.087], [9.245, 4.029, 17.415], [7.904, 4.148, 18.955], [0.212, 9.658, 17.693], [10.576, 2.461, 18.034], [1.864, 9.657, 15.906], [3.702, 0.215, 17.131], [7.844, 0.608, 18.973], [2.937, 4.127, 21.111], [2.987, 5.879, 23.065], [2.984, 2.382, 23.073], [9.604, 5.873, 21.598], [1.558, 5.843, 19.224], [4.092, 9.466, 19.487], [4.063, 5.895, 19.427], [9.6, 9.376, 21.602], [6.935, 0.619, 22.701], [6.8, 9.316, 19.314], [5.793, 5.873, 23.121], [4.354, 5.876, 21.592], [6.811, 2.414, 19.073], [0.216, 4.124, 21.313], [1.006, 7.658, 17.605], [9.284, 2.468, 19.549], [1.691, 4.127, 22.699], [4.349, 9.376, 21.6], [5.789, 9.372, 23.128], [2.937, 0.633, 21.118], [6.558, 4.144, 17.26], [0.444, 5.819, 15.658], [9.463, 9.146, 16.137], [7.746, 3.65, 14.979], [9.29, 0.828, 17.607], [1.288, 4.036, 17.53], [5.38, 6.11, 14.527], [8.106, 6.959, 12.694], [2.533, 7.245, 15.399], [10.562, 9.95, 14.026], [4.753, 0.203, 13.445], [2.772, 0.155, 16.042], [4.576, 6.985, 13.701], [3.857, 7.689, 17.527], [3.514, 8.088, 11.619], [9.272, 7.258, 14.808], [9.922, 5.952, 14.768], [9.185, 7.839, 16.051]]}, "run_times": ["melt and quench of 2 cells with the learned potential PET-MAD, 64 runs (162 atoms): 2,868 to 6,389 s each on 4 vCPUs (AMD EPYC).", "r²SCAN relaxation, 128 runs (162 atoms): 114 to 1,656 s each on 16 vCPUs (AMD EPYC, Intel Xeon).", "HSE06 single point, 4 runs (162 atoms): 556 to 766 s each on 16 vCPUs (AMD EPYC, Intel Xeon)."]}